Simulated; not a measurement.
{"material": "amorphous Zn₄₂In₃₀Mg₂₈ oxide", "family": "amorphous oxide semiconductors", "design": {"base": "Zn", "second": "In", "second_percent": 30, "third": "Mg", "third_percent": 28, "fourth": null, "fourth_percent": 0}, "nominal_atomic_percent": {"In": 13.95, "Mg": 13.02, "O": 53.49, "Zn": 19.53}, "method": "One cell of this glass, which learned potentials quenched from the melt and DFT then relaxed. One cell's values scatter about the glass's. Springs kept the hot anions from pairing. So fast a quench leaves more disorder than a real glass has, and the composition may really crystallise or unmix. VASP then calculated the cells in r²SCAN+rVV10 at one k-point, without spin. A cell counts as relaxed if no force is over 0.15 eV/Å. A learned potential proposes how the ions follow a strain or a field, and directions in which it slides are pinned. That can leave one cell's modulus a fifth too high. The moduli are Voigt's averages, an upper bound. Neighbours are counted within 1.32 times the cation's usual distance to its three nearest anions, and their means are over the cations. The mean bond length averages each kind of bond's median. The formation energy is from the elements' crystals and molecules, whose runs had their own cutoff and k-meshes, with no correction. The electrons' responses are plain r²SCAN's. The spectrum is of independent electrons on a finer mesh, with the empty bands raised by HSE06's shift. Tauc's line is fitted where α is 30,000 to 200,000 per cm, and no gap is given where it ends well below the cells' lowest transitions. The index is at 633 nm, from ε∞ in a finite field, with that spectrum's dispersion.", "check_against_measurements": {"summary": "Against measurements on dense films and bulk glasses of oxides and oxynitrides, this method's mean error, and its root-mean-square error in a change, were: density 1% low and 5% (45 cases); Young's modulus 18% low and 21% (29 cases); index 1% high and 3% (34 cases); dielectric constant κ 3% low and 37% (76 cases); Tauc gap 13% low and 23% (31 cases, and 1 with no value). Over amorphous materials of all sorts, they were 1% high and 2% for 50 bond lengths, and 1% high and 13% for 53 coordination numbers. No formation energy or thermal conductivity was compared.", "properties": {"density": {"bar": "met", "least_change_taken_as_resolved": "12%"}, "Young's modulus": {"bar": "missed, with an error in a change of 21% (23% among films), against a bar of 11% and 64% for predicting no change", "least_change_taken_as_resolved": "26%"}, "refractive index": {"bar": "missed, with an error in a change of 4.1% among films, against a bar of 3.5% and 19% for predicting no change", "least_change_taken_as_resolved": "7%"}, "dielectric constant κ": {"bar": "missed, with an error in a change of 37% (45% among films), against a bar of 15% and 90% for predicting no change", "least_change_taken_as_resolved": "57%"}, "mean bond length": {"bar": "missed, with an error in a change of 2.7% among films, against a bar of 2% and 22% for predicting no change", "least_change_taken_as_resolved": "4%"}, "mean coordination number": {"bar": "missed, with an error in a change of 13% (15% among films), against a bar of 10% and 69% for predicting no change", "least_change_taken_as_resolved": "17%"}}}, "atoms_in_the_cell": {"In": 14, "Mg": 13, "O": 53, "Zn": 19}, "density_g_per_cm3": 5.343, "youngs_modulus_gpa": 106.406, "mean_coordination": 4.674, "mean_bond_length_angstrom": 2.062, "formation_energy_ev_per_atom": -1.935, "bulk_modulus_gpa": 98.808, "shear_modulus_gpa": 40.29, "failures": [], "structure_from_the_learned_potential": {"cubic_cell_side_angstrom": 10.788, "positions_angstrom": {"In": [[6.552, 8.77, 5.721], [8.048, 9.116, 2.922], [4.174, 9.939, 3.423], [9.121, 3.073, 10.742], [5.893, 1.773, 8.963], [2.016, 1.927, 3.507], [7.675, 5.826, 4.869], [5.894, 9.403, 0.325], [9.948, 8.812, 5.689], [9.101, 10.175, 0.102], [2.277, 7.282, 3.374], [7.853, 6.752, 0.08], [2.889, 4.421, 8.422], [10.396, 0.711, 8.368]], "Mg": [[2.558, 9.593, 0.37], [5.3, 6.788, 2.666], [2.397, 4.77, 1.423], [2.646, 1.324, 8.897], [4.104, 6.851, 5.826], [5.756, 6.654, 8.025], [6.583, 1.408, 4.749], [1.258, 1.967, 0.579], [2.059, 9.861, 6.097], [10.574, 4.528, 2.654], [9.854, 5.861, 7.926], [3.595, 1.632, 6.18], [8.428, 3.476, 7.687]], "O": [[0.19, 3.736, 0.852], [6.24, 10.215, 4.265], [9.516, 10.279, 3.996], [9.657, 4.184, 9.033], [3.138, 0.118, 7.482], [4.036, 2.71, 8.755], [9.753, 2.263, 6.97], [4.396, 7.926, 4.086], [8.535, 2.271, 1.76], [2.957, 8.17, 6.915], [10.495, 7.613, 7.328], [3.455, 3.079, 4.602], [8.814, 4.944, 6.441], [4.857, 10.772, 1.644], [7.766, 8.725, 10.015], [2.383, 9.175, 2.319], [2.42, 5.181, 10.291], [2.928, 0.343, 4.66], [8.737, 1.221, 9.689], [10.741, 9.971, 9.692], [2.665, 0.679, 10.724], [8.921, 4.738, 3.616], [0.559, 0.938, 2.304], [2.151, 3.008, 6.891], [4.369, 5.383, 7.322], [6.113, 5.219, 3.473], [1.007, 5.319, 7.86], [0.881, 2.108, 9.325], [8.478, 1.949, 4.642], [0.571, 3.414, 4.155], [8.284, 7.855, 4.624], [0.179, 10.533, 6.567], [6.103, 6.15, 9.846], [8.185, 9.917, 6.694], [4.13, 8.637, 10.23], [3.639, 6.263, 1.835], [7.837, 4.7, 0.704], [1.567, 7.959, 10.55], [0.924, 6.054, 2.232], [6.727, 7.8, 1.715], [5.594, 2.009, 6.369], [6.728, 3.602, 8.485], [9.869, 8.847, 1.677], [6.117, 2.454, 3.168], [2.393, 6.042, 5.119], [6.187, 6.669, 6.032], [9.907, 6.673, 10.123], [5.75, 2.519, 0.22], [0.999, 8.613, 4.631], [2.776, 2.864, 1.747], [5.891, 10.634, 9.348], [5.731, 8.591, 7.633], [7.53, 10.491, 1.414]], "Zn": [[0.524, 9.766, 2.961], [7.497, 3.88, 2.544], [6.653, 1.41, 1.642], [4.87, 3.797, 3.684], [0.431, 3.317, 7.792], [1.508, 6.921, 6.715], [9.534, 1.306, 3.058], [5.328, 3.755, 7.039], [6.185, 4.32, 10.37], [0.191, 7.4, 1.018], [1.997, 4.201, 5.343], [4.068, 1.666, 0.83], [9.285, 0.646, 5.788], [0.271, 8.174, 9.123], [9.594, 3.503, 5.121], [3.278, 6.954, 10.764], [0.403, 5.103, 10.162], [4.02, 9.34, 8.264], [7.262, 9.642, 8.37]]}}, "structure_relaxed_by_dft": {"cubic_cell_side_angstrom": 10.765, "positions_angstrom": {"In": [[6.529, 8.746, 5.702], [8.035, 9.099, 2.919], [4.172, 9.921, 3.403], [9.106, 3.085, 10.713], [5.875, 1.773, 8.92], [2.015, 1.909, 3.486], [7.66, 5.807, 4.862], [5.885, 9.393, 0.322], [9.926, 8.794, 5.678], [9.1, 10.162, 0.113], [2.268, 7.266, 3.368], [7.827, 6.743, 0.087], [2.886, 4.402, 8.409], [10.372, 0.7, 8.352]], "Mg": [[2.53, 9.558, 0.358], [5.294, 6.773, 2.666], [2.386, 4.76, 1.421], [2.63, 1.309, 8.88], [4.095, 6.832, 5.813], [5.736, 6.637, 8.016], [6.56, 1.402, 4.739], [1.252, 1.967, 0.574], [2.059, 9.83, 6.084], [10.547, 4.515, 2.643], [9.808, 5.856, 7.918], [3.58, 1.63, 6.16], [8.399, 3.462, 7.661]], "O": [[0.204, 3.741, 0.841], [6.228, 10.197, 4.252], [9.505, 10.261, 3.994], [9.62, 4.177, 9.004], [3.135, 0.123, 7.456], [4.013, 2.692, 8.763], [9.726, 2.248, 6.955], [4.397, 7.915, 4.089], [8.525, 2.276, 1.746], [2.951, 8.149, 6.905], [10.461, 7.594, 7.313], [3.443, 3.055, 4.591], [8.806, 4.931, 6.424], [4.857, 10.763, 1.637], [7.762, 8.712, 10.005], [2.386, 9.155, 2.308], [2.447, 5.164, 10.275], [2.92, 0.332, 4.645], [8.717, 1.215, 9.666], [10.752, 9.954, 9.691], [2.646, 0.667, 10.703], [8.9, 4.741, 3.597], [0.554, 0.935, 2.281], [2.141, 2.998, 6.876], [4.346, 5.38, 7.305], [6.095, 5.202, 3.473], [0.997, 5.316, 7.881], [0.87, 2.108, 9.306], [8.443, 1.956, 4.628], [0.569, 3.388, 4.131], [8.264, 7.838, 4.619], [0.189, 10.503, 6.562], [6.061, 6.156, 9.842], [8.169, 9.896, 6.673], [4.123, 8.623, 10.217], [3.631, 6.242, 1.85], [7.819, 4.705, 0.705], [1.57, 7.91, 10.526], [0.919, 6.04, 2.236], [6.712, 7.789, 1.723], [5.585, 2.003, 6.371], [6.702, 3.614, 8.46], [9.849, 8.82, 1.684], [6.091, 2.44, 3.159], [2.388, 6.026, 5.109], [6.175, 6.639, 6.029], [9.874, 6.661, 10.09], [5.753, 2.51, 0.21], [1.005, 8.585, 4.627], [2.774, 2.859, 1.742], [5.876, 10.613, 9.321], [5.719, 8.57, 7.615], [7.527, 10.469, 1.417]], "Zn": [[0.531, 9.75, 2.959], [7.466, 3.869, 2.535], [6.645, 1.406, 1.632], [4.838, 3.785, 3.645], [0.416, 3.322, 7.768], [1.501, 6.895, 6.709], [9.509, 1.307, 3.05], [5.32, 3.771, 6.997], [6.165, 4.316, 10.351], [0.181, 7.373, 1.014], [1.99, 4.189, 5.323], [4.062, 1.668, 0.811], [9.272, 0.651, 5.764], [0.277, 8.151, 9.104], [9.581, 3.497, 5.106], [3.305, 6.925, 10.738], [0.425, 5.11, 10.118], [4.013, 9.316, 8.256], [7.256, 9.617, 8.353]]}}, "run_times": ["melt and quench on the learned potential PET-MAD-S 1.6 (with VASP's single points, to correct its pressure), 6 runs (99 to 101 atoms): 1,652 to 5,626 s each on 16 vCPUs (AMD EPYC, Intel Xeon).", "r²SCAN+rVV10 relaxation in VASP, 6 runs (99 to 101 atoms): 895 to 2,205 s each on 16 vCPUs (AMD EPYC, Intel Xeon).", "r²SCAN response to a field in VASP, 4 runs (99 to 101 atoms): 1,771 to 2,616 s each on 16 vCPUs (AMD EPYC, Intel Xeon).", "r²SCAN+rVV10 force constants in VASP, 4 runs (99 to 101 atoms): 1,296 to 1,971 s each on 16 vCPUs (AMD EPYC, Intel Xeon).", "r²SCAN+rVV10 elastic constants in VASP, 6 runs (99 to 101 atoms): 2,770 to 4,474 s each on 16 vCPUs (AMD EPYC, Intel Xeon).", "HSE06 levels in VASP, 4 runs (99 to 101 atoms): 210 to 271 s each on 16 vCPUs (AMD EPYC).", "r²SCAN optical spectrum in VASP, 4 runs (99 to 101 atoms): 963 to 1,764 s each on 16 vCPUs (AMD EPYC, Intel Xeon)."]}